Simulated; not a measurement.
{"formula": "NiPd3", "space_group": "I4/mmm", "property": "magnetic moments under pressure", "method": {"name": "r²SCAN, from cells of slightly less and more volume with the shape and atoms relaxed, at 0 K", "program": "dft", "known_error": "In our tests of r²SCAN on three strongly magnetic metals, the net moment's fall with pressure was within 12% of the measured one in two of them, but three times too small in YFe₂, and in 29 crystals whose d ln m/d ln V was 1 or more, another meta-GGA found no magnetic order in half, and typically differed by a factor of two in the rest."}, "notes": ["The remaining notes are on the crystal's structure and ground state.", "r²SCAN can give a metal moments that are too large, or that the real one lacks, and can choose the wrong order."], "caution": "Some of these results are doubtful; see the notes after them.", "values": {"log_moment_slope_with_log_volume": 0.27, "hydrostatic_bulk_modulus_GPa": 186}, "structure": {"cell": {"a": 3.829, "c": 7.647}, "sites": [["Ni", "2a", 0, 0, 0], ["Pd", "2b", 0, 0, 0.5], ["Pd", "4d", 0, 0.5, 0.25]], "relaxed_in": "r²SCAN", "starting_structure": "a calculated one from the Alexandria database"}, "ground_state": {"method": "r²SCAN", "program": "dft", "energy_above_hull_meV_per_atom": 44, "magnetic_order": "ferromagnetic"}, "notes_on_the_results": {"notes": ["With 2% less and more volume (steps of 0.02 in ln V), and the shape and atoms relaxed, in the same magnetic order, the pressure changes by +3.92 and −3.52 GPa, which is a bulk modulus of 186 GPa. Each 1% of volume changes a by 0.34% and c by 0.32%.", "The integral of the spin density's size, which is 0.56 μB per atom, changes by −0.58% when squeezed and by +0.51% when stretched, so d ln m/d ln V is 0.27. The net moment changes by −0.007 and +0.006 μB per formula unit.", "Its elastic constants didn't settle whether the structure is mechanically stable, and these results are for it with its symmetry kept.", "The remaining notes are on the crystal's structure and ground state.", "The crystal lies 44 meV per atom above another structure of this formula, one built by analogy with a form of NiPdPt₂, in space group P4/mmm."]}, "run_times": {"this_property": ["r²SCAN relaxation in a fixed cell, 5 runs (4 atoms, 3,456 k-points, spin-polarised, 1 step): 11 to 14 s each on 16 vCPUs (AMD EPYC), summing to 62 s."]}}